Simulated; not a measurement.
{"formula": "Sr2ZnAs2", "space_group": "Cmc2_1", "property": "infrared spectrum", "method": {"name": "r²SCAN+rVV10, from the harmonic vibrations at Γ and the Born charges, with the response to a field in r²SCAN", "program": "dft", "known_error": "In our tests of r²SCAN on 200 measured infrared and Raman lines of 41 crystals, half of the frequencies were within 1.6% and nine in ten within 7%, soft ones worst, but no intensity was compared with a measurement."}, "notes": ["By symmetry, the optical modes are 5A2, seen in Raman spectra alone; and 9A1 + 4B1 + 9B2, seen in both Raman and infrared spectra.", "Only a few kinds of bond are examined in naming a mode's motion, so it may also stretch others.", "The lines are at their harmonic, transverse frequencies. Stability away from Γ wasn't calculated. Intensities are areas, averaged over directions and for a mole of the formula as it's written. A relative one has the largest as 100, and is null where symmetry forbids the line. Brackets give the direction of the field that is absorbed. Only the main shares of the kinetic energy are given."], "caution": "Some of these results are doubtful; see the notes after them.", "values": {"infrared_active_lines": 22, "strongest_line_cm-1": 169, "its_intensity_km_per_mol": 288, "total_intensity_km_per_mol": 1262, "highest_polar_longitudinal_frequency_cm-1": 223, "lines": [{"frequency_cm-1": 73, "symmetry": "B2 (∥ b)", "relative_intensity": 6, "raman_active": true, "kinetic_energy": "Zn 49%, Sr 27%, As 24%"}, {"frequency_cm-1": 73, "symmetry": "A1 (∥ c)", "relative_intensity": 9, "raman_active": true, "kinetic_energy": "Zn 83%", "motion": "stretches Zn–As"}, {"frequency_cm-1": 76, "symmetry": "A2", "relative_intensity": null, "raman_active": true, "kinetic_energy": "Sr 57%, As 31%"}, {"frequency_cm-1": 79, "symmetry": "A1 (∥ c)", "relative_intensity": 1, "raman_active": true, "kinetic_energy": "Sr 47%, As 42%"}, {"frequency_cm-1": 90, "symmetry": "A1 (∥ c)", "relative_intensity": 0, "raman_active": true, "kinetic_energy": "Sr 61%, As 23%, Zn 16%"}, {"frequency_cm-1": 90, "symmetry": "B1 (∥ a)", "relative_intensity": 0, "raman_active": true, "kinetic_energy": "Sr 86%"}, {"frequency_cm-1": 99, "symmetry": "A1 (∥ c)", "relative_intensity": 6, "raman_active": true, "kinetic_energy": "Sr 78%, As 17%"}, {"frequency_cm-1": 102, "symmetry": "A2", "relative_intensity": null, "raman_active": true, "kinetic_energy": "Sr 52%, Zn 31%, As 17%"}, {"frequency_cm-1": 103, "symmetry": "B2 (∥ b)", "relative_intensity": 0, "raman_active": true, "kinetic_energy": "Sr 53%, Zn 36%"}, {"frequency_cm-1": 118, "symmetry": "B1 (∥ a)", "relative_intensity": 2, "raman_active": true, "kinetic_energy": "As 42%, Zn 35%, Sr 23%"}, {"frequency_cm-1": 120, "symmetry": "B2 (∥ b)", "relative_intensity": 6, "raman_active": true, "kinetic_energy": "As 39%, Sr 39%, Zn 23%"}, {"frequency_cm-1": 126, "symmetry": "A2", "relative_intensity": null, "raman_active": true, "kinetic_energy": "Sr 78%"}, {"frequency_cm-1": 135, "symmetry": "B2 (∥ b)", "relative_intensity": 76, "raman_active": true, "kinetic_energy": "Sr 54%, As 44%"}, {"frequency_cm-1": 137, "symmetry": "A1 (∥ c)", "relative_intensity": 14, "raman_active": true, "kinetic_energy": "As 45%, Sr 37%, Zn 18%"}, {"frequency_cm-1": 148, "symmetry": "A2", "relative_intensity": null, "raman_active": true, "kinetic_energy": "As 92%"}, {"frequency_cm-1": 149, "symmetry": "A1 (∥ c)", "relative_intensity": 9, "raman_active": true, "kinetic_energy": "As 57%, Sr 39%"}, {"frequency_cm-1": 152, "symmetry": "B2 (∥ b)", "relative_intensity": 1, "raman_active": true, "kinetic_energy": "Sr 61%, As 33%"}, {"frequency_cm-1": 161, "symmetry": "B2 (∥ b)", "relative_intensity": 16, "raman_active": true, "kinetic_energy": "As 75%, Zn 18%", "motion": "stretches Zn–As"}, {"frequency_cm-1": 162, "symmetry": "A1 (∥ c)", "relative_intensity": 88, "raman_active": true, "kinetic_energy": "As 53%, Sr 37%"}, {"frequency_cm-1": 166, "symmetry": "A1 (∥ c)", "relative_intensity": 12, "raman_active": true, "kinetic_energy": "As 68%, Sr 24%"}, {"frequency_cm-1": 169, "symmetry": "B1 (∥ a)", "relative_intensity": 100, "raman_active": true, "kinetic_energy": "As 60%, Sr 39%"}, {"frequency_cm-1": 172, "symmetry": "B2 (∥ b)", "relative_intensity": 20, "raman_active": true, "kinetic_energy": "As 51%, Zn 37%"}, {"frequency_cm-1": 178, "symmetry": "B2 (∥ b)", "relative_intensity": 9, "raman_active": true, "kinetic_energy": "As 50%, Sr 42%"}, {"frequency_cm-1": 187, "symmetry": "B2 (∥ b)", "relative_intensity": 8, "raman_active": true, "kinetic_energy": "Sr 60%, As 35%"}, {"frequency_cm-1": 189, "symmetry": "A2", "relative_intensity": null, "raman_active": true, "kinetic_energy": "As 48%, Zn 47%", "motion": "stretches Zn–As"}, {"frequency_cm-1": 189, "symmetry": "B1 (∥ a)", "relative_intensity": 53, "raman_active": true, "kinetic_energy": "Zn 46%, As 46%", "motion": "stretches Zn–As"}, {"frequency_cm-1": 195, "symmetry": "A1 (∥ c)", "relative_intensity": 0, "raman_active": true, "kinetic_energy": "As 49%, Zn 31%, Sr 20%"}]}, "structure": {"cell": {"a": 4.323, "b": 16.443, "c": 7.539}, "sites": [["Sr", "4a", 0, 0.0326, 0], ["Sr", "4a", 0, 0.2065, 0.3288], ["Zn", "4a", 0, 0.4075, 0.1462], ["As", "4a", 0, 0.1659, 0.7259], ["As", "4a", 0, 0.4372, 0.7949]], "relaxed_in": "r²SCAN+rVV10", "starting_structure": "a calculated one from the Open Quantum Materials Database"}, "ground_state": {"method": "r²SCAN+rVV10", "program": "dft", "energy_above_hull_meV_per_atom": 5, "magnetic_order": "none"}, "notes_on_the_results": {"notes": ["The second strongest line, at 162 cm⁻¹, is 88% as strong as the strongest, so a small error could make them change places.", "The Born charges, as means over directions and each element's atoms, are 2.19 for Sr, 1.81 for Zn and −3.10 for As. A line's dipole needn't follow from the mean Born charges, since their principal values run from 1.28 to 3.47 for Sr and from 1.45 to 2.13 for Zn.", "The remaining notes are on the crystal's structure and ground state.", "The crystal lies 5 meV per atom above another structure of this formula, one built by analogy with a form of Ba₂ZnAs₂, in space group Ibam.", "At its size, the gap in r²SCAN+rVV10 is typically 20 to 40% too narrow, by our tests, and can be under half the real one."]}, "run_times": {"this_property": ["r²SCAN+rVV10 finite-difference Γ-point phonons with their ground state (10 atoms, 80 k-points): 73 s on 16 vCPUs (AMD EPYC).", "r²SCAN DFPT permittivity and Born charges with their ground state (10 atoms, 80 k-points, 270-point k-mesh for the density and further k-points of its own for the field's response): 2.1 min on 16 vCPUs (AMD EPYC).", "Together these used 53 vCPU-minutes."]}}